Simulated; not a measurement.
{"formula": "CeNiC2", "space_group": "Amm2", "property": "the elastic constants, and the bulk, shear and Young's moduli", "method": {"name": "small strains, starting from the crystal as relaxed in r²SCAN+D3", "program": "our DFT code", "run_in": "r²SCAN+D3", "as_run": ["Our DFT code strained the relaxed crystal, in r²SCAN+D3."], "by_quantity": ["bulk modulus: r²SCAN+D3, Hill's mean"], "in_general": "The cell is strained slightly along each independent direction, its atoms are relaxed, and the elastic constants are read from the stresses, in the ground state's own method and magnetic order. The moduli are Hill's means for a dense polycrystal at 0 K. They say how a perfect crystal gives at first, and nothing of when it yields or breaks. Our DFT code, VASP or ABINIT gives the forces and stresses, and our own scripts fit the constants to them. Outside our DFT code they also relax the atoms, and they correct VASP's stress for its cutoff."}, "notes": ["Our DFT code strained the relaxed crystal, in r²SCAN+D3."], "values": {"bulk_modulus_in_GPa": 145, "shear_modulus_in_GPa": 88, "Young's_modulus_in_GPa": 220}, "structure": {"cell": {"a": 3.842, "b": 4.493, "c": 6.024}, "sites": [["Ce", "2a", 0, 0, 0], ["Ni", "2b", 0.5, 0, 0.3948], ["C", "4e", 0.5, 0.153, 0.7038]], "relaxed_in": "r²SCAN+D3", "starting_structure": "a calculated one from the Materials Project"}, "notes_on_the_results": {"notes": ["Elastic constants in GPa (atoms relaxed under strains of about 2%, x along a and y in the plane of a and b): C₁₁ = 199, C₁₂ = 69.5, C₁₃ = 81.7, C₂₂ = 333, C₂₃ = 129, C₃₃ = 259, C₄₄ = 120, C₅₅ = 84.0, C₆₆ = 77.4.", "A polycrystal, by Hill's mean: bulk modulus 145 GPa, shear modulus 88.2 GPa, Young's modulus 220 GPa, Poisson's ratio 0.25."]}, "run_times": {"this_calculation": ["Our DFT code, r²SCAN+D3 relaxation in a fixed cell for the elastic constants, 7 runs (8 atoms, 15×15×15 k-mesh, spin-polarised): from 2.7 min (6 steps) to 20 min (5 steps) on 16 vCPUs, summing to 85 min."]}}